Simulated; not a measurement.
{"formula": "LuScCoSi2", "space_group": "C2/m", "property": "orbital make-up of the electronic states", "method": {"name": "r²SCAN, with Löwdin's projections of the states", "program": "our DFT code", "known_error": "In our tests on 61 crystals, our DFT code and VASP agreed within 0.05 eV on a centre and 1 point on a share nine times in ten, but another choice of orbitals often changes a share by 10 to 60% of itself, and typically moves a centre by 0.1 eV, or by 0.3 for an early metal's d and 0.7 for a metal's p."}, "notes": ["Our DFT code projects the states on free atoms' orbitals, made orthogonal by Löwdin's method, and our own script averages over energy, so counts and shares are approximate.", "A shell's centre is the mean energy of the middle 80% of its filled states, over all its element's atoms, and its marks are the means around their 10% and 90% points. Its count includes its share of the bonds, so a formally empty shell has one too.", "Energies are from the Fermi level, and states are counted down to −12 eV, or −17 for Lu 5d, Sc 3d and Si 3p. A shell may have gaps between its marks, so its centre is a mean and needn't be a level. Weight in a distant band can pull a mark far out, and the centre too.", "Densities of states are of both spins, and are converged to about 5%, except beside narrow peaks and in dips. Those at the Fermi level are averaged over about 0.1 eV, so beside a steep edge they take in its tail.", "The rest of the states lies in shells that aren't named, such as most elements' outer s, or in no orbital, as between the atoms. Most metals' empty p shells aren't projected on, so their neighbours' counts and shares take in part of that weight.", "The d shells of Lu and Sc are wide enough to take in part of the neighbours' states, so their weight in the filled states and at the Fermi level can be too high.", "r²SCAN puts Lu's filled 4f levels too high, so their centre is too shallow.", "These states are calculated without spin–orbit coupling, which would split Lu 4f.", "The remaining notes are on the crystal's structure and ground state.", "r²SCAN puts the magnetic metals Cr, Fe and Co too low in energy beside many of their compounds, so one that has been made can seem unstable, most of all where that element is among its competing phases.", "r²SCAN can give a metal moments that are too large, or that the real one lacks, and can choose the wrong order."], "caution": "The crystal's structure or ground state is in some doubt; see the notes after the results.", "values": {"filled_shells": {"Lu 5d": {"electrons_per_atom": 2.3, "centre_eV": -2.54, "lower_mark_eV": -7.6, "upper_mark_eV": -0.3}, "Lu 4f": {"electrons_per_atom": 14.0, "centre_eV": -4.57, "lower_mark_eV": -4.6, "upper_mark_eV": -4.5}, "Sc 3d": {"electrons_per_atom": 1.9, "centre_eV": -2.21, "lower_mark_eV": -6.3, "upper_mark_eV": -0.4}, "Co 3d": {"electrons_per_atom": 8.0, "centre_eV": -1.99, "lower_mark_eV": -3.6, "upper_mark_eV": -0.8}, "Si 3p": {"electrons_per_atom": 3.1, "centre_eV": -3.21, "lower_mark_eV": -6.0, "upper_mark_eV": -1.2}}, "states_at_the_fermi_level_per_eV_per_atom": 0.45, "mean_states_per_eV_per_atom_in_ranges_from_the_fermi_level": {"−1.5 to 0 eV": 0.76, "−0.3 to 0 eV": 0.53, "0 to 0.3 eV": 0.5, "0 to 1.5 eV": 0.55}, "shares_at_the_fermi_level_percent": {"Lu 5d": 29, "Co 3d": 29, "Sc 3d": 21, "Si 3p": 15, "the rest": 7}, "states_at_the_fermi_level_per_eV_per_atom_of_its_element": {"Lu 5d": 0.66, "Lu 4f": 0.003, "Sc 3d": 0.46, "Co 3d": 0.65, "Si 3p": 0.17}}, "structure": {"cell": {"a": 10.003, "b": 3.987, "c": 9.547, "beta": 118.71}, "sites": [["Lu", "4i", 0.1882, 0, 0.105], ["Sc", "4i", 0.0027, 0, 0.3304], ["Co", "4i", 0.2709, 0, 0.623], ["Si", "4i", 0.3562, 0, 0.4363], ["Si", "4i", 0.4944, 0, 0.1297]], "relaxed_in": "r²SCAN", "starting_structure": "a calculated one from the Open Quantum Materials Database"}, "ground_state": {"method": "r²SCAN", "program": "our DFT code", "energy_above_hull_meV_per_atom": 16, "magnetic_order": "ferrimagnetic", "kind_of_order_is_decided_in_this_method": false}, "notes_on_the_results": {"notes": ["Within 1.5 eV of the Fermi level the density of states, per eV and atom and averaged over about 0.1 eV, is highest (1.22) at −1.40 eV. Within 1.5 eV of the Fermi level it is lowest (0.45) at −0.05 eV.", "The remaining notes are on the crystal's structure and ground state.", "The magnetic order is undecided, since the lowest states are too close to rank with confidence."]}, "run_times": {"this_property": ["Our DFT code, r²SCAN single point with density of states (20 atoms, 300 k-points, 1,296-point k-mesh for the density of states, spin-polarised): 20 min on 16 vCPUs (Intel Xeon)."]}}